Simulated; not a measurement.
{"formula": "ZnSnO3", "space_group": "R3c", "property": "pair of antisites", "of": {"defect": "Sn and Zn on each other's sites", "charge": 0}, "method": {"name": "r²SCAN supercell, relaxed in a fixed cell", "program": "our DFT code", "known_error": "It wasn't checked against measurement; in seven tests a larger cell changed it by up to 0.34 eV, and may change it by more where the two atoms aren't neighbours or leave their sites."}, "notes": ["Two nearby atoms of unlike elements, from among Sn and Zn, were exchanged in a supercell of 80 atoms that repeats every 10.5 Å, and all atoms were relaxed in the fixed cell.", "Only the neutral defect was calculated, though in a crystal with a gap a charged one may cost less.", "The values leave out spin–orbit coupling.", "The remaining notes are on the crystal's structure and ground state.", "The gap of an oxide of Zn, Cd, In or tetravalent Sn in r²SCAN is often half the real one."], "caution": "The crystal's structure or ground state is in some doubt; see the notes after the results.", "values": {"energy_to_exchange_two_nearby_atoms_eV": 0.5}, "structure": {"cell": {"a": 5.27, "c": 14.02}, "sites": [["Zn", "6a", 0, 0, 0], ["Sn", "6a", 0, 0, 0.2179], ["O", "18b", 0.0358, 0.3569, 0.2876]], "relaxed_in": "r²SCAN", "starting_structure": "a calculated one from the Materials Project"}, "ground_state": {"method": "r²SCAN", "program": "our DFT code", "energy_above_hull_meV_per_atom": 32, "magnetic_order": "none"}, "notes_on_the_results": {"notes": ["The cheapest pair is Sn–Zn (3.06 Å), whose exchange takes 0.50 eV.", "The mean distance to the atoms that were nearest to each site goes from 2.07 to 2.21 Å with Zn on Sn's site (6 O, which end at 1.94 to 2.48 Å) and from 1.99 to 2.07 Å with Sn on Zn's site (3 O). The distances that shorten by 0.4 Å or more, to under 3.6 Å, are 1 Zn–Zn from 3.95 to 3.53 Å and 3 O–Zn from 3.81 to 3.41 Å.", "The crystal's gap in r²SCAN is 2.00 eV, and the swap leaves no level deep in it, and no free electrons or holes. Its filled levels lie up to about 0.1 eV above the valence band.", "A learned potential (PET-OMat) gave DFT its first guesses, and found no other low minimum by pushing the atoms around this pair, leaving aside any in which it goes back. Also relaxed: Sn–Zn (3.13 Å), 0.55 eV higher; Sn–Zn (3.45 Å), 0.84 eV higher.", "The remaining notes are on the crystal's structure and ground state.", "Only estimates put some other structures of this formula higher, so one may still be lower. They rest partly on a stored DFT result in VASP's r²SCAN+rVV10, shifted by a fit to the scale of our DFT code's r²SCAN, and partly on a structure that a learned potential relaxed, and DFT didn't."]}, "run_times": {"this_property": ["The learned potential PET-OMat, relaxations of a supercell with an antisite pair (80 atoms, 3 defect positions): 52 s on 16 vCPUs (AMD EPYC).", "Our DFT code, r²SCAN relaxation in a fixed cell, 4 runs (80 atoms, 9 k-points): from 28 s to 34 s (both of those: 5 steps) on 16 vCPUs (AMD EPYC), summing to 2.1 min.", "Our DFT code, r²SCAN single point, 7 runs (80 atoms): from 16 s (16 k-points) to 49 s (9 k-points, spin-polarised) on 16 vCPUs, summing to 4.2 min.", "Our DFT code, r²SCAN single point, 2 runs (10 atoms): 4 s (72 k-points) and 7 s (128 k-points) on 4 vCPUs (Intel Xeon 6975P-C).", "Together these used 1.9 vCPU-hours.", "Its runs, timed or not, include those on the perfect crystal."]}}